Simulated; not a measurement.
{"formula": "CuCo3Sn2S8", "space_group": "Imm2", "property": "magnetic ground state among collinear orders", "method": {"name": "r²SCAN", "program": "dft", "known_error": "On metals of V to Ni other than oxides and halides in our tests, it told rightly whether a magnet has a net moment or is an antiferromagnet in 82 of 96, made strong magnets' net moments 14% too large on average, and gave moments to 13 of 22 that have no magnetic order. Its competing phases and elements may have used any of our builds. Put on one zero, their energies agreed within 0.13 meV per atom in nine of ten, but about one magnetic run in fifty ended in another state."}, "notes": ["The moments are spins alone, and a site's is that within a sphere whose radius is about 0.4 of its atom's shortest bond.", "A label such as Co1 counts that element's sites, in the structure's order.", "The values with spin–orbit coupling rest on a further run, with no atom moved and the spins started along c. All the others leave it out.", "r²SCAN can give a metal moments that are too large, or that the real one lacks, and can choose the wrong order."], "caution": "Some of these results are doubtful; see the notes after them.", "values": {"magnetic_order": "ferromagnetic", "kind_of_order_is_decided_in_this_method": false, "net_moment_μB_per_formula_unit": 2.0, "magnetisation_T": 0.094, "site_moments_μB": {"Co1": 1.94, "Co2": -0.21, "S2": 0.05, "S3": 0.04}, "spin_polarisation_at_fermi_level_percent": -100, "whole_band_gap_of_the_insulating_spin_eV": 0.87, "with_spin_orbit": {"sizes_of_spin_moments_μB": {"Co": {"from": 0.21, "to": 1.94}}, "net_spin_moment_μB_per_formula_unit": 2.0}, "without_it_on_the_same_k_points": {"sizes_of_spin_moments_μB": {"Co": {"from": 0.21, "to": 1.94}}, "net_spin_moment_μB_per_formula_unit": 2.0}, "list_of_orders": [{"order": "parallel spins", "energy_meV_per_magnetic_atom": 0}, {"order": "spins opposed in all of the Co1–Co1 pairs at 7.00 Å, half at 7.05 Å and none at 7.19 Å", "energy_meV_per_magnetic_atom": 0.5}, {"order": "spins opposed in none of the Co1–Co1 pairs at 7.00 Å, all at 7.05 Å and none at 7.19 Å", "energy_meV_per_magnetic_atom": 1.7}, {"order": "spins opposed in all of the Co1–Co1 pairs at 7.00 Å, half at 7.05 Å and all at 7.19 Å", "energy_meV_per_magnetic_atom": 6.4}]}, "structure": {"cell": {"a": 6.995, "b": 7.194, "c": 9.905}, "sites": [["Cu", "2a", 0, 0, 0], ["Co", "2b", 0, 0.5, 0.2699], ["Co", "4c", 0.2516, 0, 0.3838], ["Sn", "4d", 0, 0.2505, 0.6343], ["S", "4c", 0.2461, 0, 0.1515], ["S", "4c", 0.2556, 0, 0.6165], ["S", "4d", 0, 0.2155, 0.3788], ["S", "4d", 0, 0.2817, 0.8869]], "relaxed_in": "r²SCAN", "starting_structure": "a calculated one from the Materials Project"}, "ground_state": {"method": "r²SCAN", "program": "dft", "energy_above_hull_meV_per_atom": 38}, "notes_on_the_results": {"notes": ["By their coarse meshes of k-points, the list's energies can be several meV off.", "The polarisation is averaged over about 0.1 eV, and is negative since it favours the minority spin.", "The magnetic order is undecided, since the lowest states are too close to rank with confidence. One of them has opposed spins and no net moment, and the values are for another.", "This is the lowest state found from 17 collinear starts. The list's distances and energies, per magnetic atom, are from rougher runs with fewer k-points, on the structure relaxed from parallel spins. With the two compared states relaxed and with the full k-points, the best other state lies 0.1 meV per magnetic atom higher. The list leaves out further states, from +8.5 up. The atoms that count as magnetic here are 1/3 of the Co.", "It is a half-metal, with its gap in the majority spin.", "The ground state's bands, in r²SCAN, touch or overlap only slightly, and that functional can close a real gap."]}}